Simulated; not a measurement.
{"formula": "EuGa2Al2", "space_group": "I4/mmm", "property": "Bader charges", "method": {"name": "r²SCAN, with Bader's analysis of the density", "program": "our DFT code", "known_error": "In our tests on over 100 crystals, our DFT code's and VASP's mean charges of an element differed by 0.01 e in the median, and by about 0.3 e at most, in perchlorates, where our DFT code's match a calculation with all the electrons."}, "notes": ["A Bader charge is not an oxidation state: in a salt it's usually smaller, and in an alloy it also counts how the atoms share the space.", "Our own script averages the atoms' charges, and gives any maximum of the density on a bond between two like atoms of a non-metal or metalloid to those atoms.", "Electrons between the atoms, as in an electride, count as an atom's unless the density has a maximum there.", "The remaining notes are on the crystal's structure and ground state.", "r²SCAN puts Eu's filled 4f levels too high, which narrows the gap of a compound of divalent Eu or closes it, and its volume can be 5% too small.", "r²SCAN can choose the wrong magnetic order in a metal."], "structure": {"cell": {"a": 4.275, "c": 10.918}, "sites": [["Eu", "2a", 0, 0, 0], ["Ga", "4e", 0, 0, 0.3861], ["Al", "4d", 0, 0.5, 0.25]], "relaxed_in": "r²SCAN", "starting_structure": "a calculated one from the Materials Project"}, "values": {"mean_charges_e": {"Eu": 1.26, "Ga": -1.73, "Al": 1.1}, "mean_basin_volumes_Å3": {"Eu": 20.4, "Ga": 27.1, "Al": 12.5}}, "ground_state": {"method": "r²SCAN", "program": "our DFT code", "energy_above_hull_meV_per_atom": 0, "magnetic_order": "ferromagnetic"}, "run_times": {"this_property": ["Our DFT code, r²SCAN single point with Bader charges (5 atoms, 1,024 k-points, spin-polarised): 32 s on 4 vCPUs (AMD EPYC)."]}}